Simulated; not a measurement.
{"formula": "LiScSiO4", "space_group": "Pnma", "property": "refractive index and optical absorption", "method": {"name": "r²SCAN by independent particles, moved to HSE06's gap, without excitons, local fields, phonons or spin–orbit coupling", "program": "dft", "known_error": "In our tests on 54 crystals with direct gaps over 1.2 eV, it missed the refractive index measured below the gap by 3% on average, while Abbe numbers were about a quarter too high, and absorption near the edge was often only half the measured."}, "notes": ["The onsets share the error of HSE06's gap. In our tests on 19 crystals other than halides to which it gave over 6 eV, HSE06 missed the measured gap, mostly an edge of absorption, by 0.65 eV on average, and was usually too narrow.", "The remaining notes are on the crystal's structure and ground state.", "The gap in r²SCAN is typically 20 to 30% too narrow, by our tests."], "values": {"refractive_index_at_long_wavelengths": 1.74, "electronic_permittivity": 3.03, "refractive_index_at_589_nm": 1.76, "refractive_index_at_589_nm_by_polarisation": {"along a": 1.78, "along b": 1.76, "along c": 1.74}, "birefringence_at_long_wavelengths": 0.033, "birefringence_at_589_nm": 0.036, "abbe_number": 56, "onset_of_direct_absorption_at_1_per_μm_eV": 6.74, "onset_above_band_gap_eV": 0.09, "onset_of_direct_absorption_at_10_per_μm_eV": 7.28, "direct_absorption_at_589_nm_per_μm": 0, "efficiency_of_an_ideal_solar_cell_0.5_μm_thick_by_direct_absorption_percent": 0.0}, "structure": {"cell": {"a": 10.414, "b": 5.97, "c": 4.807}, "sites": [["Li", "4a", 0, 0, 0], ["Sc", "4c", 0.2256, 0.25, 0.4924], ["Si", "4c", 0.4094, 0.25, 0.9314], ["O", "4c", 0.0528, 0.25, 0.699], ["O", "4c", 0.4004, 0.25, 0.2646], ["O", "8d", 0.1679, 0.5393, 0.2824]], "relaxed_in": "r²SCAN", "starting_structure": "a measured one from the Crystallography Open Database"}, "ground_state": {"method": "r²SCAN", "program": "dft", "energy_above_hull_meV_per_atom": 0, "magnetic_order": "none"}, "notes_on_the_results": {"notes": ["Every transition is moved up by 1.36 eV, which makes the least direct gap 6.65 eV, as in HSE06. That is also its band gap.", "The transition across r²SCAN's least direct gap, at Γ, is forbidden or nearly so: its Kane energy 2|p|²/m is under 0.01 eV. The first transition at that point whose mean Kane energy is 1 eV or more lies 0.84 eV higher.", "Some polarisation reaches 1 per μm at 6.71 eV, and at 7.08 eV all of them do, a spread of 0.37 eV. By axis, it is first reached at 7.08 eV along a, 6.71 eV along b and 7.06 eV along c.", "Up to 14 eV, the mean ε₂, smoothed, has peaks of 3.1 at 7.7 eV and 4.5 at 10.4 eV."]}, "run_times": {"this_property": ["HSE06 single point with band energies (28 atoms, 16 k-points, bands at 4 k-points): 14 s on 16 vCPUs (AMD EPYC).", "r²SCAN single point with independent-particle optics, 2 runs (28 atoms, 60 k-points): 27 s (1 k-point for the optics, 68 empty bands) and 7.0 min (91 empty bands) on 4 vCPUs (AMD EPYC).", "Together these used 34 vCPU-minutes."]}}